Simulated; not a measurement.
{"material": "PtSTe on PdS₂", "family": "stacked monolayers of transition-metal dichalcogenides", "design": {"first": "PdS2", "second": "PtSTe"}, "what": "The band offsets of one monolayer on another. The barrier for an electron is the second sheet's conduction edge less the first's, and for a hole the first's valence edge less the second's. Where a sheet's two faces are of different elements, the one named last faces the other sheet. A polar sheet's free structure may be given either way up. No sheet's stability was tested. Structures are Cartesian, in Å.", "method": "The programs are VASP 6.6.1 (our patched build r9) and our DFT code, both without spin polarisation. Each free sheet is relaxed in r²SCAN+rVV10 in VASP, within its structure type, after a rough relaxation in PBEsol. Its band edges against the vacuum are from HSE06 in VASP, plus a shift by spin–orbit coupling. Its r²SCAN edges, which are given for comparison, are also VASP's, without the coupling. For PdS₂, the spin–orbit shift is from r²SCAN in VASP. For PtSTe, the spin–orbit shift is from r²SCAN in VASP. The rise in the vacuum level across PtSTe is from HSE06 in VASP, without the coupling. A slightly strained common cell gives the spacing, the binding and the dipole that joining makes, which is added to the offsets. The stack is relaxed in r²SCAN+rVV10 in VASP, with no dipole correction, and then in our DFT code, with a dipole correction, to forces of 0.03 eV/Å. Its binding and dipole are from single points in r²SCAN+rVV10 in our DFT code, with a dipole correction and without spin–orbit coupling. The common cell stands for a twisted or incommensurate stack, on which the spacing and binding depend. The sheets' mixing of states and screening of each other are left out, as are excitons, and an alloy is one ordered cell. The check against measurements used only VASP, with spin–orbit shifts from r²SCAN, so the steps in our DFT code are untested against measurement.", "check_against_measurements": {"summary": "Five measured barriers for electrons, all between dichalcogenides of Mo, W or Pt, were missed by 0.07 eV on average, and the difference between two that share a sheet by 0.13 eV, against 0.29 for predicting no change. Three are differences of excitons' energies that neglect their binding, so are probably too small (Baranowski 2017, Catanzaro 2023, Zhao 2024), one is converted from a valence offset (Li 2021, with Goryca 2019's gaps), and the only one from tunnelling spectra was missed by 0.26 eV (Zhang 2025). No polar sheet, no sheet of Zr, Hf or Pd, and no gap or binding energy was checked.", "properties": {"barrier for electrons": {"bar": "missed, with only five measured junctions and four independent changes, where it asks for six of each (their error in a change was 0.13 eV, against 0.29 for predicting none)", "least_change_taken_as_resolved": "0.3 eV"}}, "failed": {"barrier for holes": "an error in a change of 1.12 eV, against a bar of 0.35 and 1.07 for predicting no change, mostly through three doubtful measurements among nine"}}, "caution": "Some of these results are doubtful; see the notes after them.", "first": {"name": "PdS2", "formula": "PdS2", "structure_type": "pentagons, like PdSe₂", "edges_against_the_facing_vacuum_eV": {"r2SCAN": {"valence": -5.717, "conduction": -4.298}, "HSE06": {"valence": -6.219, "conduction": -3.982}, "HSE06_with_spin_orbit_shift": {"valence": -6.212, "conduction": -3.998}}, "edges_in_this_cell's_zone": ["0.41 Å⁻¹ from Γ", "0.81 Å⁻¹ from Γ"], "gap_eV": 2.214, "least_direct_gap_eV": 2.674, "vacuum_rise_from_far_to_facing_side_eV": -0.0, "before_relaxing": {"symbols": ["Pd", "Pd", "S", "S", "S", "S"], "cell": [[5.4168, 0.0, 0.0], [0.0, 5.5388, 0.0], [0.0, 0.0, 15.3176]], "positions": [[0.0, 0.0, 7.6588], [2.7084, 2.7694, 7.6588], [2.112552, -0.636962, 7.0], [-2.112552, 0.636962, 8.3176], [0.595848, 2.132438, 7.0], [-0.595848, -2.132438, 8.3176]]}, "relaxed": {"symbols": ["Pd", "Pd", "S", "S", "S", "S"], "cell": [[5.40475, 0.0, 0.0], [0.0, 5.522563, 0.0], [0.0, 0.0, 15.2937]], "positions": [[0.0, 0.0, 7.64685], [2.702375, 2.761282, 7.64685], [2.150235, 4.914822, 7.0], [3.254515, 0.607741, 8.2937], [0.55214, 2.15354, 7.0], [4.85261, 3.369023, 8.2937]]}}, "second": {"name": "PtSTe", "formula": "PtTeS", "structure_type": "octahedra, like CdI₂", "edges_against_the_facing_vacuum_eV": {"r2SCAN": {"valence": -4.989, "conduction": -3.911}, "HSE06": {"valence": -5.158, "conduction": -3.717}, "HSE06_with_spin_orbit_shift": {"valence": -4.976, "conduction": -3.746}}, "edges_in_this_cell's_zone": ["Γ", "K"], "gap_eV": 1.23, "least_direct_gap_eV": 1.786, "vacuum_rise_from_far_to_facing_side_eV": -1.621, "before_relaxing": {"symbols": ["S", "Pt", "Te"], "cell": [[3.4463, 0.0, 0.0], [-1.72315, 2.984583, 0.0], [0.0, 0.0, 17.243592]], "positions": [[-0.0, 1.989722, 7.0], [0.0, 0.0, 8.359818], [1.72315, 0.994861, 10.243592]]}, "relaxed": {"symbols": ["S", "Pt", "Te"], "cell": [[3.755893, 0.0, 0.0], [-1.877947, 3.252699, 0.0], [0.0, 0.0, 16.6527]], "positions": [[-0.0, 2.168466, 7.0], [-0.0, 0.0, 8.208981], [1.877947, 1.084233, 9.6527]]}}, "alignment": "type II, with electrons in PdS₂ and holes in PtSTe, 1.07 eV apart", "barriers_from_first_into_second_eV": {"electron": 0.163, "hole": -1.148}, "stack": {"principal_strains": [[0.0101, 0.0015], [-0.0015, -0.0098]], "spacing_A": 3.323, "rigid_binding_meV_per_A2": 16.76, "rise_of_second_sheet_by_the_dipole_eV": -0.088, "before_relaxing": {"symbols": ["Pd", "Pd", "S", "S", "S", "S", "Pd", "Pd", "S", "S", "S", "S", "Pd", "Pd", "S", "S", "S", "S", "Pd", "Pd", "S", "S", "S", "S", "Pd", "Pd", "S", "S", "S", "S", "Pd", "Pd", "S", "S", "S", "S", "S", "Pt", "Te", "S", "Pt", "Te", "S", "Pt", "Te", "S", "Pt", "Te", "S", "Pt", "Te", "S", "Pt", "Te", "S", "Pt", "Te", "S", "Pt", "Te", "S", "Pt", "Te", "S", "Pt", "Te", "S", "Pt", "Te", "S", "Pt", "Te", "S", "Pt", "Te", "S", "Pt", "Te", "S", "Pt", "Te"], "cell": [[11.156957, 0.0, 0.0], [-5.57848, 16.238891, 0.0], [0.0, 0.0, 21.4384]], "positions": [[-1e-06, 10.825927, 7.64685], [2.789239, 8.119446, 7.64685], [4.964584, 8.672425, 7.0], [0.613894, 7.566466, 8.2937], [2.175344, 10.272948, 7.0], [3.403134, 5.965943, 8.2937], [5.578478, 10.825927, 7.64685], [-2.789239, 8.119446, 7.64685], [-0.613895, 8.672425, 7.0], [6.192372, 7.566466, 8.2937], [-3.403135, 10.272948, 7.0], [8.981612, 5.965943, 8.2937], [-0.0, 5.412964, 7.64685], [2.78924, 2.706482, 7.64685], [4.964584, 3.259461, 7.0], [0.613894, 2.153503, 8.2937], [2.175344, 4.859985, 7.0], [3.403134, 0.552979, 8.2937], [5.578478, 5.412964, 7.64685], [8.367718, 2.706482, 7.64685], [-0.613895, 3.259461, 7.0], [6.192373, 2.153503, 8.2937], [7.753823, 4.859985, 7.0], [8.981613, 0.552979, 8.2937], [0.0, 0.0, 7.64685], [-2.78924, 13.532409, 7.64685], [-0.613895, 14.085388, 7.0], [6.192372, 12.97943, 8.2937], [-3.403135, 15.685912, 7.0], [-2.175345, 11.378907, 8.2937], [5.578479, 0.0, 7.64685], [2.789239, 13.532409, 7.64685], [4.964583, 14.085388, 7.0], [0.613893, 12.97943, 8.2937], [2.175343, 15.685912, 7.0], [3.403133, 11.378907, 8.2937], [4.028985, 10.995927, 14.4384], [4.028985, 13.161113, 13.229419], [2.169491, 12.07852, 11.7857], [5.888478, 7.748149, 14.4384], [5.888478, 9.913335, 13.229419], [4.028984, 8.830742, 11.7857], [7.747971, 4.500371, 14.4384], [7.747971, 6.665556, 13.229419], [5.888478, 5.582964, 11.7857], [9.607464, 1.252593, 14.4384], [9.607464, 3.417778, 13.229419], [7.747971, 2.335185, 11.7857], [0.309999, 10.995927, 14.4384], [0.309999, 13.161113, 13.229419], [-1.549494, 12.07852, 11.7857], [2.169492, 7.748149, 14.4384], [2.169492, 9.913335, 13.229419], [0.309999, 8.830742, 11.7857], [4.028985, 4.500371, 14.4384], [4.028985, 6.665556, 13.229419], [2.169492, 5.582964, 11.7857], [5.888478, 1.252593, 14.4384], [5.888478, 3.417778, 13.229419], [4.028985, 2.335185, 11.7857], [2.169491, 14.243706, 14.4384], [7.747972, 0.17, 13.229419], [0.309998, 15.326298, 11.7857], [-3.408987, 10.995927, 14.4384], [-3.408987, 13.161113, 13.229419], [5.888477, 12.07852, 11.7857], [-1.549494, 7.748149, 14.4384], [-1.549494, 9.913335, 13.229419], [7.74797, 8.830742, 11.7857], [0.309999, 4.500371, 14.4384], [0.309999, 6.665556, 13.229419], [-1.549494, 5.582964, 11.7857], [2.169492, 1.252593, 14.4384], [2.169493, 3.417778, 13.229419], [0.309999, 2.335185, 11.7857], [-1.549494, 14.243706, 14.4384], [4.028986, 0.17, 13.229419], [-3.408988, 15.326298, 11.7857], [5.888477, 14.243706, 14.4384], [0.31, 0.17, 13.229419], [4.028984, 15.326298, 11.7857]]}, "relaxed": {"symbols": ["Pd", "Pd", "S", "S", "S", "S", "Pd", "Pd", "S", "S", "S", "S", "Pd", "Pd", "S", "S", "S", "S", "Pd", "Pd", "S", "S", "S", "S", "Pd", "Pd", "S", "S", "S", "S", "Pd", "Pd", "S", "S", "S", "S", "S", "Pt", "Te", "S", "Pt", "Te", "S", "Pt", "Te", "S", "Pt", "Te", "S", "Pt", "Te", "S", "Pt", "Te", "S", "Pt", "Te", "S", "Pt", "Te", "S", "Pt", "Te", "S", "Pt", "Te", "S", "Pt", "Te", "S", "Pt", "Te", "S", "Pt", "Te", "S", "Pt", "Te", "S", "Pt", "Te"], "cell": [[11.156957, 0.0, 0.0], [-5.57848, 16.238891, 0.0], [0.0, 0.0, 21.453205]], "positions": [[-0.140157, 10.794663, 7.995661], [2.650722, 8.080327, 7.757926], [4.806801, 8.678217, 7.108115], [0.495624, 7.44481, 8.365018], [1.996834, 10.248464, 7.256281], [3.285962, 5.898153, 8.211399], [5.45055, 10.794391, 7.81311], [-2.928474, 8.08097, 7.779001], [-0.759856, 8.687658, 7.229949], [6.04901, 7.487793, 8.31319], [-3.528017, 10.255054, 7.197365], [8.834989, 5.884526, 8.239136], [-0.13958, 5.35777, 7.590758], [2.653811, 2.692367, 7.60382], [4.826786, 3.210174, 6.958455], [0.470438, 2.157947, 8.177565], [2.028072, 4.825551, 6.915971], [3.25536, 0.592485, 8.397238], [5.445491, 5.365513, 7.578197], [8.233306, 2.693699, 7.590775], [-0.773538, 3.230402, 6.870904], [6.07424, 2.184086, 8.303994], [7.603909, 4.832704, 6.902604], [8.869132, 0.586354, 8.32675], [5.444332, 16.210973, 7.709767], [-2.929157, 13.501015, 7.933128], [-0.752743, 14.045099, 7.341283], [6.031945, 12.964648, 8.439596], [-3.526846, 15.613305, 7.171199], [-2.345555, 11.327524, 8.576171], [-0.140919, 16.223829, 7.8699], [2.656361, 13.501502, 7.889906], [4.796507, 14.054336, 7.135098], [0.509347, 12.950807, 8.62083], [1.998072, 15.617835, 7.200476], [3.305731, 11.341032, 8.475723], [4.150452, 11.006843, 14.396265], [4.145942, 13.185362, 13.186913], [2.262917, 12.115332, 11.751981], [5.99542, 7.735208, 14.336498], [5.999518, 9.917019, 13.165128], [4.129346, 8.865433, 11.669508], [7.840183, 4.533204, 14.331287], [7.857388, 6.685584, 13.109415], [6.00544, 5.594849, 11.624007], [9.707309, 1.279951, 14.363799], [9.720232, 3.443618, 13.153873], [7.881094, 2.360423, 11.656575], [0.42257, 11.029352, 14.405023], [0.423168, 13.211548, 13.200262], [-1.426654, 12.124072, 11.758189], [2.309397, 7.768, 14.361886], [2.285471, 9.940184, 13.172142], [0.419866, 8.874153, 11.712881], [4.159972, 4.536739, 14.326029], [4.142434, 6.684705, 13.098724], [2.245311, 5.597584, 11.68509], [5.998098, 1.293866, 14.320005], [6.000386, 3.445128, 13.094554], [4.119452, 2.363662, 11.648317], [2.295009, 14.310084, 14.386195], [7.865098, 0.200489, 13.120308], [0.423538, 15.336354, 11.668973], [-3.308914, 11.004847, 14.402203], [-3.302907, 13.187778, 13.198035], [6.008146, 12.073008, 11.750921], [-1.462127, 7.772824, 14.366501], [-1.442866, 9.942994, 13.173049], [7.870493, 8.862011, 11.676059], [0.423071, 4.533213, 14.377053], [0.422411, 6.698301, 13.16627], [-1.40695, 5.601705, 11.692632], [2.294754, 1.279313, 14.360622], [2.281134, 3.443497, 13.150856], [0.42309, 2.340597, 11.72006], [-1.446628, 14.318753, 14.389438], [4.135567, 0.201865, 13.113979], [-3.315121, 15.313404, 11.694751], [5.995179, 14.273754, 14.403345], [0.421169, 0.184759, 13.167148], [4.155776, 15.31829, 11.694306]]}}, "notes_on_the_results": {"warnings": ["One barrier is too near zero for this method to settle the type of alignment.", "In this cell PdS₂ ripples by 0.5 Å from crest to trough, in r²SCAN+rVV10. The spacing is between the faces' mean heights, and the binding is against the sheets held in that shape."]}, "run_times": ["relaxation in r²SCAN+rVV10, in our DFT code (81 atoms): 318 s on 16 vCPUs (Intel Xeon).", "single point in r²SCAN+rVV10, in our DFT code, 3 runs (36 to 81 atoms): 16 to 44 s each on 16 vCPUs (AMD EPYC)."]}